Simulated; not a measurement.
{"formula": "Cs2Rb2V2O7", "space_group": "C2/m", "property": "orbital make-up of the electronic states", "method": {"name": "r²SCAN, with Löwdin's projections of the states", "program": "our DFT code", "known_error": "In our tests on 61 crystals, our DFT code and VASP agreed within 0.05 eV on a centre and 1 point on a share nine times in ten, but another choice of orbitals often changes a share by 10 to 60% of itself, and typically moves a centre by 0.1 eV, or by 0.3 for an early metal's d and 0.7 for a metal's p."}, "notes": ["Our DFT code projects the states on free atoms' orbitals, made orthogonal by Löwdin's method, and our own script averages over energy, so counts and shares are approximate.", "A shell's centre is the mean energy of the middle 80% of its filled states, over all its element's atoms, and its marks are the means around their 10% and 90% points. Its count includes its share of the bonds, so a formally empty shell has one too.", "What a shell has below the lowest energy that is counted, as in the 2s bands of N, O and F, is left out, so its count can be short.", "Energies are from the valence-band top, and states are counted down to −12 eV, or −17 for Cs 5p and Rb 4p. A shell may have gaps between its marks, so its centre is a mean and needn't be a level. Weight in a distant band can pull a mark far out, and the centre too.", "The shares of the highest filled and the lowest empty state are means over any states that are degenerate with them. Those within 0.3 eV can differ, since a flatter band nearby can outweigh that state.", "The rest of the states lies in shells that aren't named, such as most elements' outer s, or in no orbital, as between the atoms. Most metals' empty p shells aren't projected on, so their neighbours' counts and shares take in part of that weight.", "The empty d shell of Cs isn't projected on, so the other atoms' shares take in part of that weight.", "These states are calculated without spin–orbit coupling, which would split Cs 5p and Rb 4p.", "The remaining notes are on the crystal's structure and ground state.", "In a chromate or an alkali metal's vanadate, the gap in r²SCAN can be too wide, as four were by 15 to 23% in our tests."], "values": {"filled_shells": {"Cs 5p": {"electrons_per_atom": 5.9, "centre_eV": -6.29, "lower_mark_eV": -6.5, "upper_mark_eV": -5.6}, "Rb 4p": {"electrons_per_atom": 6.0, "centre_eV": -9.0, "lower_mark_eV": -9.2, "upper_mark_eV": -8.7}, "V 3d": {"electrons_per_atom": 3.0, "centre_eV": -2.48, "lower_mark_eV": -3.5, "upper_mark_eV": -1.9}, "O 2p": {"electrons_per_atom": 4.9, "centre_eV": -1.47, "lower_mark_eV": -3.0, "upper_mark_eV": -0.2}}, "shares_within_0.3_eV_of_the_valence_band_top_percent": {"O 2p": 98, "the rest": 2}, "shares_within_0.3_eV_of_the_conduction_band_bottom_percent": {"V 3d": 68, "O 2p": 26, "the rest": 6}, "shares_of_the_highest_filled_state_percent": {"O 2p": 99, "the rest": 1}, "shares_of_the_lowest_empty_state_percent": {"V 3d": 67, "O 2p": 22, "the rest": 12}}, "structure": {"cell": {"a": 10.864, "b": 6.494, "c": 7.719, "beta": 103.21}, "sites": [["Cs", "4i", 0.3263, 0, 0.2964], ["Rb", "2a", 0, 0, 0], ["Rb", "2c", 0, 0, 0.5], ["V", "4i", 0.3703, 0, 0.8033], ["O", "2b", 0, 0.5, 0], ["O", "4i", 0.2272, 0, 0.8525], ["O", "8j", 0.1114, 0.2876, 0.3139]], "relaxed_in": "r²SCAN", "starting_structure": "a calculated one from the Open Quantum Materials Database"}, "ground_state": {"method": "r²SCAN", "program": "our DFT code", "energy_above_hull_meV_per_atom": 0, "magnetic_order": "none"}, "notes_on_the_results": {"notes": ["The highest energy at which Cs 5p holds most of the states is −6.11 eV, and the next band begins 2.15 eV above that. The highest energy at which Rb 4p holds most of the states is −8.66 eV, and the next band begins 1.95 eV above that."]}, "run_times": {"this_property": ["Our DFT code, r²SCAN single point with density of states (13 atoms, 100 k-points, 800-point k-mesh for the density of states): 50 s on 16 vCPUs (Intel Xeon)."]}}